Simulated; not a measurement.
{"title": "A matched pair for the selective deposition of Mo: Mo(CO)₆, with thiophene as the inhibitor, on Mo(110) and on SiO₂", "precursor": "Mo(CO)₆ [hexacarbonylmolybdenum]", "inhibitor": "thiophene", "series": ["Selective deposition: Mo(CO)₆ [hexacarbonylmolybdenum], after each inhibitor, on two surfaces. The first is bare Mo(110), and the second is amorphous SiO₂ with 4.1 OH per nm²"], "method": "Plane-wave PAW DFT, on periodic slabs. Learned potentials quenched any glass and proposed the poses and paths, and r²SCAN+rVV10 refined the lowest, so it gives the structures, bond lengths and charges. The other functionals' energies are single points on those structures, with hybrids only where the slab has a gap. A lower pose or path may exist, and only a few sorts of first reaction were searched. On a layer those were up to three sorts at what is left of the surface, and one attack on the inhibitor.", "known_errors": "Such calculations failed our test of whether they predict a measured selectivity. A kinetic rule, which we fixed beforehand, turned their energies into a call of growth on one surface, on the other, or with no selectivity. It was right for 22 of 50 published cases (44%), where always saying “no selectivity” is right for 25. Of the 25 selective cases it got 6 and had 3 backwards, and it called 9 of the other 25 selective. Where all the functionals agreed it was right for 19 of 38. On 24 further cases it got 11, as does that same guess. This tests the slabs, the energies and that rule together, and says nothing of any one energy's accuracy. The simpler comparisons of rates that are given here weren't tested themselves, and neither they nor the methods' agreement should be read as a forecast of whether or where a film grows. Each surface is one small, ideal patch, which is taken to stay as it is. A rate is that of the most reactive site that was found, however scarce, so a face with few such sites can seem as reactive as one with many. Steps, grain boundaries, dirt, later reactions, the precursor's decomposition in the gas and the growth of nuclei are left out, so a ratio of first steps' rates isn't a film's selectivity. This method's transition states missed our check against measurements: r²SCAN+rVV10 put 18 of 19, mostly of small molecules on silicon and metals, lower against the gas than experiments do, and was off by 0.38 eV on average (76% of their mean size, or 3.7 decades in a rate at 250 °C), and rev-vdW-DF2 by 0.30 eV (59%). A second check judged r²SCAN+rVV10's mean errors by pass marks that we fixed beforehand. Its measurements are mostly of small molecules, and its desorptions mostly of weakly bound ones, near 200 K. The 55 free-energy barriers to desorption from metals were 22% off, mostly too high, which passes, but is no better than guessing one value for all (rev-vdW-DF2 was 30% off, mostly too low, and misses). Without Au and Ag r²SCAN+rVV10's error is 32%, which would miss. The 31 on bare oxides and graphite were 18% off, which passes (rev-vdW-DF2 was 29% off, and misses). The 20 prefactors of desorption were 1.5 decades off, mostly too high, which only just passes, but is no better than guessing one value for all. The 16 free-energy barriers to a first reaction on metals were 26% off, mostly too low, which misses (rev-vdW-DF2 was 26% off, mostly too low, and misses). The 14 free-energy barriers to a layer's decomposition on metals were 51% off, mostly too high, which misses, and is no better than guessing one value for all (rev-vdW-DF2 was 50% off, and misses). The worst was four times too high, in a perfect layer that left its fragments no free site, and 3 more layers gave no value. The 10 chances that a precursor reacts at a collision were 4.2 decades off, too high in 8, which misses, and is no better than guessing one value for all (rev-vdW-DF2 was 4.0 decades off, too high in 8, and misses). About half of those references are our estimates from the dose that saturates a face, whereas the calculation is for its best site. The 12 chances that H₂ or CH₄ reacts at a collision with a metal were 1.6 decades off, too high in 12, which passes (rev-vdW-DF2 was 1.0 decades off, too high in 10, and passes). The 43 full layers' densities were 27% off, which misses. On metals the outcome was right for 42 of 43 molecules that react on heating, and 18 of 27 that leave whole, which misses. Another 5 of its slowest cases hadn't ended. No rate was checked for a precursor of Mo, Ru or Hf, on a native oxide, or for any precursor on a layer. The SiO₂ slab isn't in its lowest form. The values here count from the slab as it was prepared, unless they say otherwise.", "definitions": "Energies are electronic ones, in eV, with no zero-point term. A binding energy, a top and a reaction energy count from the surface and the molecule apart, and are negative where they lie lower. A reaction's top is its highest saddle, or what stands in for one, and its products may lie higher still. Its barrier is that top above the whole molecule's bound state, as it's given. No barrier was searched between that state and the gas or a path's start, so the desorption barrier is taken as the binding's size. A reaction's values are those of the site where its path was followed, and its product may lie lower at another. A table of the fastest reaction's rates takes each method's own fastest at each temperature. But on a layer each reaction's way in from the gas was followed too, and gives the top where it's the harder step. A star marks what is bound to the surface, and ·H a molecule or ligand that has taken up a hydrogen.", "rates": {"about": "Rates are by transition-state theory, from each named method's energies on r²SCAN+rVV10's structures, with a value for each temperature. The spread is the range of the methods' logarithms. rev-vdW-DF2 and optB88-vdW are close kin, so their agreement shows little. Gases are ideal, with their translation, rigid rotation, symmetry number and spin. Calculated vibrations are r²SCAN+rVV10's harmonic ones, of the whole molecule and of the surface's light atoms that it engages. A small imaginary one counts as real, and any under 50 cm⁻¹ is raised to that. Estimated vibrations come from a rule of ours, which turns a gas's rigid motions into soft vibrations and is fitted to calculated ones, so their prefactors are only typical ones. On 919 calculated states, most of them outside that fit, it misses the free energy's thermal part by 12% on average (about 13-fold in a rate at 280 °C), and by far more with bulky ligands, so it's shifted to match a like calculated state where there is one. For a bulky precursor that is bonded or reacting on an insulator's layer, that shift instead comes from fits of ours to how tightly its structure is held, made on about 4,000 calculated states. With each face left out in turn, they miss those states' thermal part by 5% on average (about threefold in a rate at 250 °C). They're less sure in the most crowded states, and at a top that is no saddle. On a conductor's layer the same fits are used, and are less sure, since they were made on insulators. They're corrected there by half of their mean miss on the clean face, for that precursor or else for others. Every site is taken to cover 0.2 nm², to match the calculated one, to ignore its neighbours and to trap each molecule that strikes it while it's empty. Desorption follows from that by detailed balance. “At once” marks a constant over kT/h, about 10¹³ s⁻¹, where this theory fails and no spread is given. A reaction's rate is how fast an unreacted site is converted for good, if that were its only reaction. A product can fall back until its by-product leaves, or until a further step uses it up, which is assumed to take a second. Only the time that a site spends unreacted is counted, so a rate can exceed that step's. The rate includes the wait for a molecule, so it can't exceed the collisions, and methods that all reach that limit may still differ on the barrier. Tunnelling, other conformers and a weakly bound molecule's free gliding are left out, so the spread isn't the whole error. These are single steps on an ideal face, and not rates of growth.", "celsius": [150, 250, 350], "pressures_Pa": {"precursor": 10, "inhibitor": 100}}, "surfaces": {"Mo(110)": {"is": "bare Mo(110)", "work_function_eV": {"r²SCAN+rVV10": 4.74}}, "SiO₂": {"is": "amorphous SiO₂ with 4.1 OH per nm²", "note": "This is one patch of 1.5 nm² of one glass, whose sites differ from each other and from other patches'. It has strained small rings, and hollows about 5 Å deep.", "slab's_band_edges_from_the_vacuum_eV": {"r²SCAN+rVV10": {"highest_filled": -8.15, "lowest_empty": -1.93}, "HSE06-D3(BJ)": {"highest_filled": -9.09, "lowest_empty": -1.75}}}}, "precursor_on_the_clean_surfaces": {"Mo(110)": {"cell": "1.12 nm², 64 atoms before the gas, 3×3 k-points and 540 eV", "doubts": ["Some of these results are doubtful; see the notes after them."], "whole_molecule": {"shortest_distances_Å": {"its C to the face's Mo": 2.02, "its Mo to the face's Mo": 2.69, "its O to the face's Mo": 2.12}, "its_most_stretched_bond": "Mo–C, by 22%", "bader_charge_of_the_bound_molecule_e": -3.18, "binding_energy_eV": {"r²SCAN+rVV10": -5.35, "rev-vdW-DF2": -4.77, "optB88-vdW": -4.51, "spread": "0.84 eV (16%)"}, "vibrations": "calculated", "desorption": {"log10_prefactor_per_second_at_250_C": 20.0, "log10_rate_constant_per_second": {"r²SCAN+rVV10": [-44.3, -32.0, -23.7], "rev-vdW-DF2": [-37.4, -26.4, -19.0], "optB88-vdW": [-34.3, -23.9, -16.9], "spread": [10.0, 8.1, 6.8]}}}, "fastest_reaction_by_r²SCAN+rVV10_at_250_C": {"equation": "Mo(CO)₆ → Mo(CO)₅* + CO*", "doubts": ["Some of these results are doubtful; see the notes after them."], "sort": "scission of its Mo–CO bond", "lengths_at_its_top_Å": {"Mo–C, parting": 2.7}, "bader_charge_of_the_gas's_atoms_at_its_end_e": -3.06, "reaction_energy_eV": {"r²SCAN+rVV10": -5.92, "rev-vdW-DF2": -5.3, "optB88-vdW": -5.03, "spread": "0.89 eV (15%)"}, "vibrations": "calculated", "log10_prefactor_per_second_at_250_C": 12.5, "notes_on_the_results": {"doubts": ["One of its bonds parts where no saddle was located, so its saddle is that of another stage.", "Its reaction energy is that of a lower form of the product, to which no way was calculated."]}}, "notes_on_the_results": {"doubts": ["The bound molecule has a bond far longer than in the gas (Mo–C, by 22%), so it's only loosely called whole."]}}, "SiO₂": {"cell": "1.45 nm², 101 atoms before the gas, 1×1 k-points and 540 eV", "whole_molecule": {"shortest_distances_Å": {"its O to the face's H": 1.9}, "bader_charge_of_the_bound_molecule_e": 0.0, "binding_energy_eV": {"r²SCAN+rVV10": -0.76, "rev-vdW-DF2": -0.64, "optB88-vdW": -0.95, "HSE06-D3(BJ)": -0.89, "ωB97M-V": -0.78, "spread": "0.31 eV (41%)"}, "vibrations": "calculated", "desorption": {"log10_prefactor_per_second_at_250_C": 17.6, "log10_rate_constant_per_second": {"r²SCAN+rVV10": [9.9, 11.4, 12.3], "rev-vdW-DF2": [11.3, 12.5, "at once"], "optB88-vdW": [7.5, 9.5, 10.8], "HSE06-D3(BJ)": [8.3, 10.1, 11.3], "ωB97M-V": [9.6, 11.1, 12.2], "spread": [3.8, 3.0, null]}}}, "fastest_reaction_by_r²SCAN+rVV10_at_250_C": {"equation": "Mo(CO)₆ → Mo(CO)₅* + CO", "sort": "loss of its CO to the gas", "lengths_at_its_top_Å": {"Mo–C, parting": 3.02, "Mo–O, forming": 2.88}, "reaction_energy_with_the_by_product_in_the_gas_eV": {"r²SCAN+rVV10": 0.25, "rev-vdW-DF2": 0.41, "optB88-vdW": 0.06, "HSE06-D3(BJ)": 0.16, "ωB97M-V": 0.05, "spread": "0.36 eV (144%)"}, "desorption_barrier_of_the_by_product_eV": {"r²SCAN+rVV10": 0.11, "rev-vdW-DF2": 0.09, "optB88-vdW": 0.14, "HSE06-D3(BJ)": 0.12, "ωB97M-V": 0.11, "spread": "0.05 eV (45%)"}, "vibrations": "calculated", "log10_prefactor_per_second_at_250_C": 13.3}}}, "inhibitor_on_the_clean_surfaces": {"Mo(110)": {"cell": "1.12 nm², 64 atoms before the gas, 3×3 k-points and 510 eV", "whole_molecule": {"shortest_distances_Å": {"its C to the face's Mo": 2.15, "its S to the face's Mo": 2.46}, "its_most_stretched_bond": "C–S, by 9%", "bader_charge_of_the_bound_molecule_e": -1.05, "binding_energy_eV": {"r²SCAN+rVV10": -2.88, "rev-vdW-DF2": -2.63, "optB88-vdW": -2.47, "spread": "0.41 eV (14%)"}, "vibrations": "calculated", "desorption": {"log10_prefactor_per_second_at_250_C": 17.8, "log10_rate_constant_per_second": {"r²SCAN+rVV10": [-16.5, -9.9, -5.5], "rev-vdW-DF2": [-13.5, -7.5, -3.5], "optB88-vdW": [-11.6, -5.9, -2.2], "spread": [4.9, 4.0, 3.3]}}}, "fastest_reaction_by_r²SCAN+rVV10_at_250_C": {"equation": "thiophene → C₄H₄S*, with its ring open", "doubts": ["Some of these results are doubtful; see the notes after them."], "sort": "scission of its C–S bond", "lengths_at_its_top_Å": {"C–S, parting": 1.83}, "bader_charge_of_the_gas's_atoms_at_its_end_e": -1.58, "reaction_energy_eV": {"r²SCAN+rVV10": -4.44, "rev-vdW-DF2": -4.08, "optB88-vdW": -3.93, "spread": "0.51 eV (11%)"}, "vibrations": "calculated", "log10_prefactor_per_second_at_250_C": 12.6, "notes_on_the_results": {"doubts": ["Its saddle is very loose, or another motion's."]}}}}, "inhibitor_layers": {"Mo(110)": {"form": "a layer of C₄H₄S from thiophene, held by S–Mo and C–Mo bonds (thiophene → C₄H₄S*)", "molecules_in_the_cell": 4, "molecules_per_nm2": 2.6, "height_Å": 3.0, "bonds_to_the_face": {"C–Mo": {"for_each_molecule": 7.0, "mean_Å": 2.32}, "S–Mo": {"for_each_molecule": 2.0, "mean_Å": 2.46}}, "share_of_the_face_hidden_from_above": 0.85, "widest_opening_from_above_Å": 1.5, "widest_opening_with_one_missing_Å": 5.4, "energy_of_adding_the_first_eV": {"r²SCAN+rVV10": -4.49, "rev-vdW-DF2": -4.17, "optB88-vdW": -3.99, "spread": "0.50 eV (11%)"}, "notes_on_the_results": {"doubts": ["With one more molecule, other bonds changed as DFT relaxed it, so a denser layer of further products may form."]}}, "SiO₂": {"no_layer": "No layer was built, since by r²SCAN+rVV10 the whole molecule leaves within a second even at 100 °C, and no reaction that was found would leave a lasting product within an hour at 1 kPa and up to 400 °C."}}, "run_times": {"about": "Measured hours of all the calculations that this pair draws on, most of which other records share. A card is a GPU.", "programs": ["dft", "dft", "PET-MAD-S 1.6.0", "simple-dftd3 1.7"], "r²SCAN+rVV10": {"core_hours": 531.04}, "rev-vdW-DF2": {"core_hours": 89.92}, "optB88-vdW": {"core_hours": 101.69}, "HSE06-D3(BJ)": {"core_hours": 0.16, "card_hours": 0.04}, "ωB97M-V": {"core_hours": 0.41, "card_hours": 0.08}, "searches, and other runs": {"core_hours": 185.66, "card_hours": 0.11}}}